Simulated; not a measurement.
{"material": "amorphous Si₅₄B₂₃Ca₁₈Al₅ oxide", "nominal_atomic_percent": {"Al": 1.87, "B": 8.58, "Ca": 6.72, "O": 62.69, "Si": 20.15}, "how_its_cells_were_made": "The learned potential PET-MAD-S 1.6 cooled 6 melts of about 99 atoms (starting temperature 3900 to 4400 K) at 110 to 120 K/ps, with its pressure corrected to DFT's, to 45% of their starting temperature, and then to 300 K in a few ps. VASP, in r²SCAN+rVV10 without spin, then relaxed each glass's atoms and volume at 0 K. Springs kept the hot anions from pairing. So fast a quench leaves more disorder than a real glass has, and the composition may really crystallise or unmix.", "cell": "Number 5 of 6. One cell's values scatter about the glass's.", "atoms_in_the_cell": {"Al": 2, "B": 10, "Ca": 6, "O": 64, "Si": 20}, "structure": {"method": "A learned potential's quench, last relaxed in r²SCAN+rVV10 by our DFT code.", "cubic_cell_side_angstrom": 11.506, "positions_angstrom": {"Al": [[2.09, 2.57, 10.92], [3.23, 6.81, 1.94]], "B": [[1.87, 8.42, 6.96], [6.71, 1.59, 0.02], [5.2, 8.94, 2.28], [3.41, 2.41, 4.96], [8.23, 0.42, 4.39], [4.0, 0.05, 5.25], [4.05, 7.28, 6.55], [9.84, 11.5, 8.11], [0.91, 7.96, 3.17], [10.03, 7.87, 1.05]], "Ca": [[7.08, 3.65, 2.56], [9.78, 5.78, 2.86], [4.17, 0.67, 1.96], [7.65, 10.36, 2.03], [0.8, 7.38, 11.44], [0.41, 10.79, 0.56]], "O": [[4.29, 1.39, 5.19], [8.31, 10.78, 5.19], [7.63, 0.73, 0.51], [6.47, 8.28, 2.46], [3.31, 10.93, 4.24], [2.11, 11.2, 1.97], [1.2, 4.8, 5.77], [1.35, 9.18, 3.58], [3.26, 1.88, 9.85], [9.16, 2.39, 1.99], [4.96, 4.41, 0.27], [0.52, 1.79, 6.18], [5.27, 0.8, 8.41], [1.02, 7.87, 6.05], [3.54, 6.11, 6.07], [8.73, 8.18, 1.53], [5.56, 3.19, 9.45], [2.66, 4.33, 7.86], [1.5, 9.56, 10.58], [9.25, 1.36, 4.57], [11.3, 2.55, 3.66], [7.59, 5.82, 2.08], [4.1, 8.18, 2.49], [9.71, 1.09, 7.29], [10.48, 6.24, 5.97], [3.63, 3.61, 5.52], [7.6, 8.7, 6.61], [1.41, 9.04, 8.06], [3.56, 5.15, 2.31], [6.67, 7.41, 0.02], [3.64, 8.49, 9.59], [0.74, 0.07, 4.23], [4.44, 10.85, 6.31], [10.35, 6.56, 0.85], [1.51, 7.16, 2.28], [9.74, 1.96, 10.95], [11.26, 7.45, 3.82], [4.99, 2.84, 2.41], [4.91, 6.3, 9.79], [2.2, 6.41, 9.4], [5.5, 1.14, 11.05], [7.1, 5.18, 10.26], [5.37, 7.4, 6.84], [7.03, 7.54, 8.89], [5.74, 9.73, 8.2], [10.02, 8.86, 5.68], [5.3, 10.24, 1.94], [7.04, 2.92, 0.08], [9.88, 11.43, 1.33], [7.32, 0.55, 3.44], [2.28, 2.18, 4.22], [10.94, 8.83, 0.91], [1.48, 4.09, 10.29], [10.37, 3.71, 6.61], [10.5, 0.09, 9.32], [0.25, 5.32, 8.17], [2.88, 2.83, 0.95], [3.22, 8.34, 6.77], [9.0, 3.97, 3.87], [3.11, 6.93, 0.19], [0.76, 1.39, 10.93], [9.29, 10.33, 7.72], [3.24, 10.78, 8.68], [11.31, 2.48, 8.71]], "Si": [[4.81, 1.75, 9.63], [11.06, 7.68, 5.44], [11.32, 5.02, 6.63], [0.79, 1.65, 4.57], [2.76, 4.73, 6.28], [7.33, 7.28, 1.52], [1.63, 4.94, 8.96], [4.66, 10.89, 7.91], [6.4, 8.36, 7.63], [10.97, 1.53, 9.98], [9.67, 2.56, 3.57], [9.21, 1.25, 0.82], [2.4, 9.53, 9.29], [8.79, 9.72, 6.29], [10.83, 2.26, 7.17], [4.04, 3.82, 1.54], [3.52, 7.01, 10.17], [6.11, 4.0, 10.73], [1.89, 10.69, 3.46], [6.46, 6.66, 10.11]]}}, "density": {"method": "The volume that VASP's r²SCAN+rVV10 gave after the learned potential's quench.", "known_error": "It was 4% from the measured density (root mean square) in 45 oxide glasses and dense films.", "g_per_cm3": 2.17}, "thermal_conductivity": {"method": "Calculated by the harmonic theory of Allen and Feldman, in r²SCAN+rVV10 without spin, by our plane-wave PAW DFT code. That relaxed the cell's atoms again at its volume, to 0.003 eV/Å, and found its force constants by perturbation theory, at 500 eV and Γ. They were interpolated to 4×4×4 wavevectors, with the long-ranged forces of the Born charges. A mode's diffusivity sums its couplings to the others by the heat flux, and we gave that sum's delta function a Gaussian's standard deviation of 1.5 meV, which is four spacings of the lower half of the modes. The modes have Bose–Einstein statistics, and the structure is frozen at every temperature. Anharmonicity, the long free paths of sound waves, any electrons' heat and a film's interfaces are left out.", "known_error": "It usually reads low, and it failed its check on films. For about 55 bulk oxide glasses at room temperature, it gave a median 0.8 of the measured value, and 0.65 to 1.1 for eight in ten. About a quarter of those were measured as diffusivities, which we multiplied by our own heat capacities. For 19 oxide and nitride films the median was 0.8 too, but that range was 0.5 to 1.6, and it predicted the changes between one laboratory's films no better than assuming none. In–Zn and In–Ga–Zn oxides read 0.45 to 0.75, and no oxide of Hf or Zr could be checked. Other temperatures are nearly unchecked, and the cold values can be much lower still, as Si₃N₄'s was at 100 K.", "cautions": ["Some of these results are doubtful; see the notes after them."], "at_300_k_w_per_m_k": 0.681, "along_x_y_and_z_at_300_k_w_per_m_k": [0.664, 0.809, 0.57], "by_temperature_w_per_m_k": {"100 K": 0.372, "150 K": 0.494, "200 K": 0.577, "250 K": 0.637, "300 K": 0.681, "400 K": 0.744, "500 K": 0.785, "600 K": 0.813}, "notes_on_the_results": {"cautions": ["In this cell, some interpolated modes away from Γ are imaginary, and are left out."]}}, "dielectric_response": {"method": "Perturbation theory in r²SCAN+rVV10 by our DFT code, on a shifted 2×2×2 mesh, with the ions' part from the harmonic modes at Γ. One soft mode can dominate that part in a cell.", "known_error": "These weren't themselves checked against measurements. In 356 oxide cells both constants were a median 2% above those of a method in VASP, whose static constant erred by about 25% against measured oxides. That one was 1.6 to 1.8 times too high for five of nine films with much La or Zr, and only 0.4 to 0.6 of the four highest measured constants, those of Nb₂O₅, SrTa₂O₆, LaLuO₃ and a bismuth borate.", "electronic_dielectric_constant": 2.2, "static_dielectric_constant": 4.64, "mean_born_charges_e": {"Al": 2.66, "B": 2.14, "Ca": 2.28, "O": -1.61, "Si": 3.12}}, "run_times": ["r²SCAN+rVV10 relaxation, perturbation theory with a field and Allen–Feldman sums in our DFT code (102 atoms): 444 s on 16 vCPUs (AMD EPYC)."]}